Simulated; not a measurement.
{"formula": "Sc4PSe3", "space_group": "Cmmm", "property": "orbital make-up of the electronic states", "method": {"name": "r²SCAN, with Löwdin's projections of the states", "program": "our DFT code", "known_error": "In our tests on 61 crystals, our DFT code and VASP agreed within 0.05 eV on a centre and 1 point on a share nine times in ten, but another choice of orbitals often changes a share by 10 to 60% of itself, and typically moves a centre by 0.1 eV, or by 0.3 for an early metal's d and 0.7 for a metal's p."}, "notes": ["Our DFT code projects the states on free atoms' orbitals, made orthogonal by Löwdin's method, and our own script averages over energy, so counts and shares are approximate.", "A shell's centre is the mean energy of the middle 80% of its filled states, over all its element's atoms, and its marks are the means around their 10% and 90% points. Its count includes its share of the bonds, so a formally empty shell has one too.", "Energies are from the Fermi level, and states are counted down to −17 eV. A shell may have gaps between its marks, so its centre is a mean and needn't be a level. Weight in a distant band can pull a mark far out, and the centre too.", "Densities of states are of both spins, and are converged to about 5%, except beside narrow peaks and in dips. Those at the Fermi level are averaged over about 0.1 eV, so beside a steep edge they take in its tail.", "The rest of the states lies in shells that aren't named, such as most elements' outer s, or in no orbital, as between the atoms. Most metals' empty p shells aren't projected on, so their neighbours' counts and shares take in part of that weight.", "The d shell of Sc is wide enough to take in part of the neighbours' states, so its weight in the filled states and at the Fermi level can be too high.", "These states are calculated without spin–orbit coupling, which would split Se 4p."], "structure": {"cell": {"a": 7.732, "b": 10.879, "c": 3.812}, "sites": [["Sc", "4g", 0.2721, 0, 0], ["Sc", "4j", 0, 0.2646, 0.5], ["P", "2c", 0.5, 0, 0.5], ["Se", "2d", 0, 0, 0.5], ["Se", "4e", 0.25, 0.25, 0]], "relaxed_in": "r²SCAN", "starting_structure": "a calculated one from the Open Quantum Materials Database"}, "values": {"filled_shells": {"Sc 3d": {"electrons_per_atom": 1.9, "centre_eV": -3.28, "lower_mark_eV": null, "upper_mark_eV": -0.3}, "P 3p": {"electrons_per_atom": 4.1, "centre_eV": -3.8, "lower_mark_eV": -5.6, "upper_mark_eV": -3.0}, "Se 4p": {"electrons_per_atom": 4.8, "centre_eV": -4.95, "lower_mark_eV": -6.3, "upper_mark_eV": -3.5}}, "states_at_the_fermi_level_per_eV_per_atom": 0.47, "mean_states_per_eV_per_atom_in_ranges_from_the_fermi_level": {"−1.5 to 0 eV": 0.25, "−0.3 to 0 eV": 0.41, "0 to 0.3 eV": 0.52, "0 to 1.5 eV": 0.94}, "shares_at_the_fermi_level_percent": {"Sc 3d": 88, "Se 4p": 5, "P 3p": 1, "the rest": 6}, "states_at_the_fermi_level_per_eV_per_atom_of_its_element": {"Sc 3d": 0.84, "P 3p": 0.038, "Se 4p": 0.06}}, "ground_state": {"method": "r²SCAN", "program": "our DFT code", "energy_above_hull_meV_per_atom": 7, "magnetic_order": "none"}, "notes_on_the_results": {"notes": ["Part of Sc 3d lies far down, among the s bands, which pull its lower mark down to −8.6 eV, so that isn't given as a value.", "Within 1.5 eV of the Fermi level the density of states, per eV and atom and averaged over about 0.1 eV, is highest (1.92) at the upper end of that range. Within 1.5 eV of the Fermi level it is lowest (0.045) at the lower end of that range."]}, "run_times": {"this_property": ["Our DFT code, r²SCAN single point with density of states (8 atoms, 324 k-points, 2,057-point k-mesh for the density of states): 21 s on 16 vCPUs (AMD EPYC)."]}}